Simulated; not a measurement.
{"formula": "Li3Sc(BO3)2", "space_group": "P2_1/c", "property": "lattice thermal conductivity", "of": {"temperature_K": 600}, "method": {"name": "the phonons' Boltzmann equation with three-phonon, four-phonon and isotope scattering, and wave-like tunnelling between branches, on forces from r²SCAN", "program": "The DFT code, phono3py 4.13 and FourPhonon 1.3, with our own scripts for the force constants", "known_error": "In our test of r²SCAN near 300 K on 7 crystals with such strongly damped phonons, it was typically a factor of 1.4 from the measured value, and mostly too low."}, "notes": ["The conductivity is a mean over directions, for the perfect lattice as it is at 0 K, whether or not that survives to this temperature.", "The force constants were fitted to the forces in 70 randomly displaced supercells, with Born charges found by perturbation theory with r²SCAN.", "The strongest bonds set the cubic forces' share, which says little of a loosely held atom.", "The carriers' medians are weighted by the heat that each mode carries, and that of the free path needn't be the product of the other two. These medians follow whichever modes still carry the heat, so more scattering can raise them.", "Branches are counted from the lowest at each wavevector.", "The phonons' mesh has 245 wavevectors, and a listed mode's share of the heat is that of all its equivalent wavevectors together. The modes nearest Γ also stand for the longer waves that the mesh misses, so their shares, and those of the lowest frequencies, depend on the mesh. The four-phonon rates are sampled at random, so the lifetime and share of a mode that is scattered mostly that way can be far off.", "Tunnelling between branches is in the conductivity, and is left out of the shares of the heat and of the medians.", "An element's sites are numbered in the order in which the structure lists them.", "Wavevectors q are in the reciprocal axes of the conventional cell.", "The remaining notes are on the crystal's structure and ground state.", "The gap in r²SCAN is typically 20 to 30% too narrow, by our tests."], "caution": "Some of these results are doubtful; see the notes after them.", "values": {"conductivity_W_per_m_K": 3.0, "conductivity_by_axis_W_per_m_K": {"a": 3.3, "b": 2.6, "c": 3.0}, "isotopically_pure_conductivity_W_per_m_K": 3.0, "conductivity_in_100_nm_grains_W_per_m_K": 2.6, "conductivity_by_axis_within_one_100_nm_grain_W_per_m_K": {"a": 3.0, "b": 2.3, "c": 2.6}, "frequency_below_which_heat_is_carried_in_100_nm_grains_cm-1": {"50%": 90, "90%": 240}, "percent_of_heat_by_the_lowest_three_branches_in_100_nm_grains": 72, "lattice_thermal_diffusivity_mm2_per_s": 0.8, "isochoric_heat_capacity_MJ_per_m3_K": 3.7, "heat_carriers": {"median_free_path_nm": 12, "median_speed_km_per_s": 4.0, "median_lifetime_ps": 2.5, "percent_of_heat_capacity_that_carries_half_the_heat": 0.46}, "frequency_below_which_heat_is_carried_cm-1": {"50%": 82, "90%": 207}, "percent_of_heat_by_frequency_cm-1": {"0 to 50": 15, "50 to 100": 50, "100 to 150": 17, "150 to 200": 7, "200 to 250": 3, "250 to 300": 2, "300 to 350": 1, "over 350": 5}, "percent_of_heat_by_branch": {"1": 28, "2": 31, "3": 18, "4": 3, "5": 3, "6": 2, "7 to 72": 15}, "modes_that_carry_the_most_heat": [{"branch": 2, "at": "q = (1/7, 0, −1/5)", "equivalent_wavevectors": 2, "frequency_cm-1": 52, "speed_km_per_s": 4.9, "lifetime_ps": 10, "percent_of_heat": 3.8}, {"branch": 2, "at": "q = (0, 0, 1/5)", "equivalent_wavevectors": 2, "frequency_cm-1": 39, "speed_km_per_s": 4.7, "lifetime_ps": 13, "percent_of_heat": 3.4}, {"branch": 3, "at": "q = (0, 1/7, 0)", "equivalent_wavevectors": 2, "frequency_cm-1": 60, "speed_km_per_s": 7.2, "lifetime_ps": 5.6, "percent_of_heat": 3.4}, {"branch": 3, "at": "q = (0, 0, 1/5)", "equivalent_wavevectors": 2, "frequency_cm-1": 68, "speed_km_per_s": 7.8, "lifetime_ps": 4.5, "percent_of_heat": 3.2}, {"branch": 2, "at": "q = (1/7, 1/7, −1/5)", "equivalent_wavevectors": 4, "frequency_cm-1": 63, "speed_km_per_s": 4.8, "lifetime_ps": 6.0, "percent_of_heat": 3.1}, {"branch": 1, "at": "q = (1/7, 1/7, −1/5)", "equivalent_wavevectors": 4, "frequency_cm-1": 59, "speed_km_per_s": 4.5, "lifetime_ps": 6.4, "percent_of_heat": 3.0}, {"branch": 2, "at": "q = (0, 1/7, 1/5)", "equivalent_wavevectors": 4, "frequency_cm-1": 50, "speed_km_per_s": 4.3, "lifetime_ps": 7.0, "percent_of_heat": 2.7}, {"branch": 1, "at": "q = (0, 0, 1/5)", "equivalent_wavevectors": 2, "frequency_cm-1": 37, "speed_km_per_s": 4.5, "lifetime_ps": 11, "percent_of_heat": 2.5}], "heat_capacity_weighted_anharmonic_linewidth_percent_of_frequency": 6.8, "that_linewidth_without_four_phonon_scattering_percent": 4.3, "cubic_forces_at_classical_thermal_displacements_percent_of_harmonic": 20, "four_phonon_percent_of_heat_carrying_phonons_scattering": 18, "tunnelling_percent_of_conductivity": 29}, "structure": {"cell": {"a": 4.764, "b": 5.928, "c": 9.383, "beta": 119.84}, "sites": [["Li", "2a", 0, 0, 0], ["Li", "4e", 0.3128, 0.2509, 0.2965], ["Sc", "2c", 0, 0, 0.5], ["B", "4e", 0.3908, 0.6931, 0.3757], ["O", "4e", 0.1224, 0.7357, 0.3898], ["O", "4e", 0.3072, 0.2477, 0.4966], ["O", "4e", 0.3709, 0.5832, 0.2412]], "relaxed_in": "r²SCAN", "starting_structure": "a measured one from the Crystallography Open Database"}, "ground_state": {"method": "r²SCAN", "program": "dft", "energy_above_hull_meV_per_atom": 0, "magnetic_order": "none"}, "notes_on_the_results": {"notes": ["The conductivity would be 18% higher without four-phonon scattering, and unchanged in the relaxation-time approximation.", "Our own correction for the longest sound waves, which phono3py's mesh samples poorly, gives 14% of the conductivity.", "The grains' walls are taken to scatter every phonon. The conductivity in grains includes 0.87 W/(m K) of tunnelling, which was calculated again with the walls' scattering added to the modes' widths. The values by axis within one grain include tunnelling.", "Tunnelling isn't calculated again for the mean values without four-phonon scattering and with one isotope of each element, but is held at 0.87 W/(m K).", "By the fitted force constants, the lowest optical mode at Γ is 111 cm⁻¹, with 57% of its kinetic energy on O (26% on O2 and 23% on O1) and 32% on Li (25% on Li1); and the lowest mode of the waves that double the cell, at q = (0, 0, 1/2), is 88 cm⁻¹, with 50% of its kinetic energy on O (20% on O1 and 15% on O2), 25% on Sc and 15% on Li. A mode can be low because its atoms are heavy, so these shares needn't show which atom is held most loosely.", "At 600 K its phonons are strongly damped. Heat then also shifts their frequencies, which is left out, and can change the value by a third or more.", "A separate calculation of its harmonic spectrum, by frozen waves, found no imaginary mode at its own wavevectors."]}, "run_times": {"this_property": ["Drawing of randomly displaced supercells: 3 s on 4 vCPUs (AMD EPYC).", "r²SCAN single point, 72 runs: from 6 s (96 atoms, 4 k-points) to 24 s (120 atoms, 2×2×2 k-mesh) on 16 vCPUs (AMD EPYC), summing to 16 min.", "r²SCAN single point, 2 runs (72 atoms, 4 k-points): 13 to 15 s each on 4 vCPUs (AMD EPYC).", "r²SCAN DFPT permittivity and Born charges with their ground state (24 atoms, 40 k-points, further k-points of its own for the field's response): 11 s on 16 vCPUs (AMD EPYC).", "phono3py and FourPhonon, phonon Boltzmann transport with three-phonon scattering and randomly sampled four-phonon processes, after a fit of force constants to given forces (24 atoms, 245 three-phonon q-points): 6.6 min on 16 vCPUs (Intel Xeon).", "Together these used 6.1 vCPU-hours."]}}